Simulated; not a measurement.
{"formula": "PtPS", "space_group": "P2_13", "property": "Bader charges", "method": {"name": "r²SCAN, with Bader's analysis of the density", "program": "our DFT code", "known_error": "In our tests on over 100 crystals, our DFT code's and VASP's mean charges of an element differed by 0.01 e in the median, and by about 0.3 e at most, in perchlorates, where our DFT code's match a calculation with all the electrons."}, "notes": ["A Bader charge is not an oxidation state: in a salt it's usually smaller, and in an alloy it also counts how the atoms share the space.", "Our own script averages the atoms' charges, and gives any maximum of the density on a bond between two like atoms of a non-metal or metalloid to those atoms.", "Electrons between the atoms, as in an electride, count as an atom's unless the density has a maximum there.", "The values leave out spin–orbit coupling."], "values": {"mean_charges_e": {"Pt": 0.03, "P": 0.51, "S": -0.54}, "mean_basin_volumes_Å3": {"Pt": 17.9, "P": 14.0, "S": 17.9}}, "structure": {"cell": {"a": 5.841}, "sites": [["Pt", "4a", 0.0144, 0.0144, 0.0144], ["P", "4a", 0.6076, 0.6076, 0.6076], ["S", "4a", 0.397, 0.397, 0.397]], "relaxed_in": "r²SCAN", "starting_structure": "a calculated one from the Alexandria database"}, "ground_state": {"method": "r²SCAN", "program": "our DFT code", "energy_above_hull_meV_per_atom": 112, "magnetic_order": "none"}, "repeats": [{"of": "Bader's analysis", "report": ["The program critic2 divided VASP's r²SCAN density of our DFT code's structure among the atoms by Bader's method.", "Bader charges, in e, as each element's mean: Pt +0.02, P +0.54 and S −0.55."]}], "notes_on_the_results": {"notes": ["The remaining notes are on the crystal's structure and ground state.", "The crystal lies 112 meV per atom above another structure of this formula, one built by analogy with a form of PdPS, in space group Pbcn."]}, "run_times": {"this_property": ["Our DFT code, r²SCAN single point with Bader charges (12 atoms, 432 k-points): 57 s on 4 vCPUs (Intel Xeon)."]}}